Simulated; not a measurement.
{"formula": "VS", "space_group": "P6_3/mmc", "property": "relaxed structure and formation energy", "method": {"name": "r²SCAN", "program": "dft", "known_error": "On compounds other than oxides and halides in our tests, it missed measured formation enthalpies by 0.06 eV per atom and volumes by 1.6% on average. Its competing phases and elements may have used one too. Put on one zero, their energies agreed within 0.13 meV per atom in nine of ten, but about one magnetic run in fifty ended in another state."}, "notes": ["A learned potential took the relaxation's first steps, and DFT finished it. No distortion of lower symmetry was looked for, except any that an order of spins or orbitals brings, so the crystal may be unstable against one.", "The hull is built from a list of measured and predicted phases of these elements, in the same method. Most of those were relaxed by a learned potential and then loosely by DFT, which in a few left the potential's cell as it was.", "In our tests the cohesive energies of 22 transition metals missed by 0.4 eV per atom on average, and a compound carries its elements' errors in proportion.", "The formation energy is relative to bcc V and orthorhombic S₈.", "The relaxed crystal is itself among the listed phases, one from the Materials Project.", "A non-collinear magnetic order, of which none was calculated, may be lower.", "Its gap is called direct or indirect in the zone of the magnetic cell, which is 4 times as large as the crystal's primitive cell and folds its bands.", "r²SCAN can choose the wrong magnetic order, or give one to a crystal that really has none."], "caution": "Some of these results are doubtful; see the notes after them.", "structure": {"cell": {"a": 3.518, "c": 5.848}, "sites": [["V", "2a", 0, 0, 0], ["S", "2c", "1/3", "2/3", 0.25]], "relaxed_in": "r²SCAN", "before_relaxation": {"source": "a calculated one from the Materials Project", "space_group": "P6_3/mmc", "cell": {"a": 3.17, "c": 6.127}, "sites": [["V", "2a", 0, 0, 0], ["S", "2c", "1/3", "2/3", 0.25]]}}, "values": {"formation_energy_eV_per_atom": -1.319, "energy_above_hull_meV_per_atom": 0, "cohesive_energy_eV_per_atom": 5.13, "band_gap_eV": 1.2, "gap_is_direct": false, "least_direct_gap_eV": 1.26, "density_g_per_cm3": 4.4, "volume_Å3_per_atom": 15.67, "magnetic_order": "antiferromagnetic", "kind_of_order_is_decided_in_this_method": true, "net_moment_μB_per_formula_unit": 0.0, "dimensions_of_bonding": 3, "is_polar": false, "nearest_neighbours_Å": {"V–S": 2.5}, "neighbours": {"V": "6 S at 2.50 Å and 2 V at 2.92 Å [VS₆ octahedron]", "S": "6 V at 2.50 Å"}, "lowest_mixture_of_other_formulas": [{"formula": "V7S8", "space_group": "C2/m", "share_of_atoms": 0.882, "formation_energy_eV_per_atom": -1.297, "structure_is_from": "the Materials Project"}, {"formula": "V3S", "space_group": "P4_2/nbc", "share_of_atoms": 0.118, "formation_energy_eV_per_atom": -0.628, "structure_is_from": "the Materials Project"}], "energy_above_that_mixture_meV_per_atom": -101}, "measured": ["Measured: density 4.89 g/cm³ (hexagonal, theoretical density).", "Measured: formation enthalpy -188 kJ/mol (B8, 298 K).", "Measured: formation enthalpy -188 kJ/mol, or -0.974 eV/atom (B8, 298 K).", "Measured: volume 14.21 Å³/atom (diffraction)."], "notes_on_the_results": {"notes": ["Through its 6 S, V shares faces with 2 V, edges with 6 V, and corners with 12 V (V–S–V 132°).", "Another structure of this formula, one from the Materials Project in space group Cmcm, is level with the crystal, and has nearly the same volume.", "In its magnetic order, a distortion strains the crystal by up to 1.0% and shifts atoms by up to 0.09 Å, which is averaged out in the structure that is given.", "Without a U, the gap in r²SCAN of a compound with moments on an open d shell can be several times too narrow."]}, "run_times": {"relaxation_and_ground_state": ["r²SCAN single point, 27 runs: from 4 s (4 atoms, 196 k-points, spin-polarised) to 30 s (8 atoms, 576 k-points, spin-polarised, light settings) on 4 vCPUs, summing to 4.2 min.", "r²SCAN single point, 4 runs (spin-polarised): from 7 s (16 atoms, 252 k-points, light settings) to 31 s (16 atoms, 216 k-points) on 16 vCPUs, summing to 55 s.", "r²SCAN relaxation, 7 runs (spin-polarised): from 7 s (8 atoms, 72 k-points, 2 steps) to 72 s (4 atoms, 847 k-points, 11 steps) on 4 vCPUs, summing to 3.3 min.", "r²SCAN relaxation, 4 runs: from 8 s (4 atoms, 4,851 k-points, 5 steps) to 17 s (16 atoms, 96 k-points, spin-polarised, 2 steps) on 16 vCPUs, summing to 56 s.", "r²SCAN single point with band energies, 3 runs (16 atoms, 216 k-points, spin-polarised): from 15 s (bands at 10 k-points) to 68 s (bands at 74 k-points) on 4 vCPUs, summing to 1.9 min.", "Together these used 67 vCPU-minutes."]}}